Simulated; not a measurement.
{"formula": "Cs6CaF8", "space_group": "R-3", "property": "relaxed structure and formation energy", "method": {"name": "r²SCAN", "program": "dft", "known_error": "On oxides and halides in our tests, it missed measured formation enthalpies by 0.07 eV per atom and volumes by 1% on average. Its competing phases and elements may have used any of our builds. Put on one zero, their energies agreed within 0.13 meV per atom in nine of ten, but about one magnetic run in fifty ended in another state."}, "notes": ["A learned potential took the relaxation's first steps, and DFT finished it. No distortion of lower symmetry was looked for, except any that an order of spins or orbitals brings, so the crystal may be unstable against one.", "The hull is built from a list of measured and predicted phases of these elements, in the same method. Most of those were relaxed by a learned potential and then loosely by DFT, which in a few left the potential's cell as it was.", "A label such as F1 counts that element's sites, in the structure's order.", "The formation energy is relative to bcc Cs, fcc Ca and F₂ molecules.", "Our list of phases has no other structure of this formula, so none was compared.", "The gap of a halide in r²SCAN is typically 25 to 35% too narrow, by our tests."], "structure": {"cell": {"a": 8.475, "c": 17.484}, "sites": [["Cs", "18f", 0.0229, 0.4089, 0.9123], ["Ca", "3a", 0, 0, 0], ["F", "6c", 0, 0, 0.3424], ["F", "18f", 0.0104, 0.2269, 0.074]], "relaxed_in": "r²SCAN", "before_relaxation": {"source": "a calculated one from the Alexandria database", "space_group": "R-3", "cell": {"a": 8.742, "c": 17.487}, "sites": [["Cs", "18f", 0.0246, 0.4027, 0.9136], ["Ca", "3a", 0, 0, 0], ["F", "6c", 0, 0, 0.3377], ["F", "18f", 0.0106, 0.2227, 0.0751]]}}, "values": {"formation_energy_eV_per_atom": -3.101, "energy_above_hull_meV_per_atom": 53, "cohesive_energy_eV_per_atom": 3.98, "band_gap_eV": 6.18, "gap_is_direct": true, "least_direct_gap_eV": 6.18, "density_g_per_cm3": 4.53, "volume_Å3_per_atom": 24.17, "magnetic_order": "none", "dimensions_of_bonding": 3, "is_polar": false, "nearest_neighbours_Å": {"Ca–F": 2.28, "Cs–F": 2.92}, "neighbours": {"Cs": "7 F at 2.92 to 3.25 Å", "Ca": "6 F at 2.28 Å [CaF₆ octahedron]", "F1": "6 Cs (3 at 2.97 and 3 at 3.08 Å)", "F2": "1 Ca at 2.28 Å and 5 Cs at 2.92 to 3.25 Å"}, "shortest_distances_of_other_pairs_Å": {"Cs–Cs": 3.54, "Cs–Ca": 3.7}, "lowest_mixture_of_other_formulas": [{"formula": "CsF", "space_group": "Fm-3m", "share_of_atoms": 0.533, "formation_energy_eV_per_atom": -2.856, "structure_is_from": "the Materials Project"}, {"formula": "Cs2CaF4", "space_group": "I4/mmm", "share_of_atoms": 0.467, "formation_energy_eV_per_atom": -3.493, "structure_is_from": "the Materials Project"}], "energy_above_that_mixture_meV_per_atom": 53}, "notes_on_the_results": {"notes": ["No moments survive from a start with parallel spins.", "The band gap is direct, at Γ. The valence bands are as high at the zone-boundary point k = (0, 0, 1.5), to within 0.01 eV. Here k is in the reciprocal axes of the conventional cell."]}, "run_times": {"relaxation_and_ground_state": ["The learned potential PET-MAD, first guess at the structure, which DFT may not use (15 atoms): 20 s on 4 vCPUs (Intel Xeon).", "r²SCAN single point, 2 runs (15 atoms): 12 s (3×3×3 k-mesh, spin-polarised) and 18 s (5×5×5 k-mesh) on 4 vCPUs (Intel Xeon).", "r²SCAN relaxation (15 atoms, 3×3×3 k-mesh, 4 steps): 18 s on 4 vCPUs (Intel Xeon).", "r²SCAN single point with band energies (15 atoms, 3×3×3 k-mesh, bands at 47 k-points): 17 s on 16 vCPUs (Intel Xeon).", "r²SCAN single point with band energies (15 atoms, 3×3×3 k-mesh, bands at 6 k-points): 9 s on 4 vCPUs (Intel Xeon).", "Together these used 9.7 vCPU-minutes."]}}